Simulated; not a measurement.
{"formula": "CaGeP2", "space_group": "I-42d", "property": "relaxed structure and formation energy", "method": {"name": "r²SCAN", "program": "dft", "known_error": "On compounds other than oxides and halides in our tests, it missed measured formation enthalpies by 0.06 eV per atom and volumes by 1.6% on average. Its competing phases and elements may have used any of our builds. Put on one zero, their energies agreed within 0.13 meV per atom in nine of ten, but about one magnetic run in fifty ended in another state."}, "notes": ["A learned potential took the relaxation's first steps, and DFT finished it. No distortion of lower symmetry was looked for, except any that an order of spins or orbitals brings, so the crystal may be unstable against one.", "The hull is built from a list of measured and predicted phases of these elements, in the same method. Most of those were relaxed by a learned potential and then loosely by DFT, which in a few left the potential's cell as it was.", "The formation energy is relative to fcc Ca, diamond Ge and black P (measured enthalpies usually start from red P or else from white P, which lies higher).", "Our list of phases has no other structure of this formula, so none was compared."], "values": {"formation_energy_eV_per_atom": -0.638, "energy_above_hull_meV_per_atom": 88, "cohesive_energy_eV_per_atom": 3.82, "band_gap_eV": 1.1, "gap_is_direct": false, "least_direct_gap_eV": 1.91, "density_g_per_cm3": 3.14, "volume_Å3_per_atom": 23.06, "magnetic_order": "none", "dimensions_of_bonding": 3, "is_polar": false, "nearest_neighbours_Å": {"Ge–P": 2.31, "Ca–P": 2.89}, "neighbours": {"Ca": "8 P (4 at 2.89 and 4 at 3.73 Å)", "Ge": "4 P at 2.31 Å [GeP₄ tetrahedron, angles 102 to 127°]", "P": "2 Ge at 2.31 Å (117° apart) and 4 Ca (2 at 2.89 and 2 at 3.73 Å)"}, "shortest_distances_of_other_pairs_Å": {"Ca–Ca": 3.93, "Ca–Ge": 3.93, "Ge–Ge": 3.93}, "lowest_mixture_of_other_formulas": [{"formula": "Ca3Ge2P4", "space_group": "P2_1/c", "share_of_atoms": 0.45, "formation_energy_eV_per_atom": -0.944, "structure_is_from": "the Materials Project"}, {"formula": "CaP3", "space_group": "P-1", "share_of_atoms": 0.4, "formation_energy_eV_per_atom": -0.753, "structure_is_from": "the Materials Project"}, {"formula": "Ge", "share_of_atoms": 0.15}], "energy_above_that_mixture_meV_per_atom": 88}, "structure": {"cell": {"a": 6.675, "c": 8.28}, "sites": [["Ca", "4a", 0, 0, 0], ["Ge", "4b", 0, 0, 0.5], ["P", "8d", 0.318, 0.25, 0.125]], "relaxed_in": "r²SCAN", "before_relaxation": {"source": "a calculated one from the Alexandria database", "space_group": "I-42d", "cell": {"a": 6.706, "c": 8.339}, "sites": [["Ca", "4a", 0, 0, 0], ["Ge", "4b", 0, 0, 0.5], ["P", "8d", 0.316, 0.25, 0.125]]}}, "notes_on_the_results": {"notes": ["Through its 8 P, Ca shares faces with 4 Ca, edges with 6 Ge, and corners with 12 Ca and 4 Ge. Through its 4 P, Ge shares edges with 6 Ca, and corners with 4 Ca and 4 Ge (Ge–P–Ge 117°).", "The relaxed crystal is itself among the listed phases, one built by analogy.", "No moments survive from a start with parallel spins.", "The band gap is indirect, from Γ to a point near k = (0.67, 0, 0). The least direct gap lies at a point near k = (0.78, 0, 0). Here k is in the reciprocal axes of the conventional cell.", "At its size, the gap in r²SCAN is typically 20 to 40% too narrow, by our tests, and can be under half the real one."]}, "run_times": {"relaxation_and_ground_state": ["The learned potential PET-MAD, first guess at the structure, which DFT may not use (8 atoms): 14 s on 4 vCPUs (AMD EPYC).", "r²SCAN single point, 2 runs (8 atoms): 11 s (192 k-points) and 12 s (75 k-points, spin-polarised) on 4 vCPUs (Intel Xeon).", "r²SCAN relaxation (8 atoms, 75 k-points, 5 steps): 11 s on 4 vCPUs (Intel Xeon).", "r²SCAN single point with band energies, 3 runs (8 atoms, 75 k-points): from 8 s (bands at 41 k-points) to 20 s (bands at 64 k-points) on 4 vCPUs, summing to 46 s.", "Together these used 6.3 vCPU-minutes."]}}